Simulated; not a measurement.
{"material": "amorphous GaScO₃ on monolayer WSe₂", "family": "amorphous insulators on monolayer channels", "design": {"channel": "WSe2", "host": "Ga", "guest": "Sc", "share": 0.5, "nitrogen": 0}, "what": "one periodic stack of amorphous GaScO₃ and monolayer WSe₂, with two interfaces", "formula": "Ga27Sc27W12H8O85Se24", "method": "A stack is periodic, with one perfect trigonal prismatic sheet of 12 formula units between the two faces of a film of the insulator. The film was melted and quenched alone by the learned potential PET-MAD, with every mass set to 25 u, and four hydrogens on each face, which extra anions balance (two H₂O in an oxide). Restraints kept it within 21 Å, the anions apart, and each hydrogen on an anion near its face. That potential, with D3's dispersion, laid the sheet on the film and set the stack's height. Then r²SCAN+rVV10 relaxed its atoms for up to about eight steps at Γ, and r²SCAN at one other k-point lined up the sheet and the film's middle by the potentials at their atoms. The insulator's edges are medians over 6 cells of the glass alone, which PET-MAD quenched and r²SCAN relaxed. They are from PBE0 with 1/ε∞ of exact exchange, in one snapshot of PET-MAD's zero-point and 300 K vibrations. The sheet is cut from the 2H crystal, as r²SCAN+rVV10 relaxes that. Its edges are the free sheet's in HSE06, each moved as spin–orbit coupling moves r²SCAN's. The code is our DFT code, but for the crystal, the spin–orbit shifts and the glass's ε∞, which are VASP's.", "check_against_measurements": {"summary": "This method failed its check, against 20 barriers for holes by photoemission on MoS₂ and WS₂ of one or more layers. A change of insulator was 1.31 eV off (root mean square), where 0.5 was allowed and predicting no change gives 1.28. The values were 1.0 eV off, and the worst, one each of TiO₂ and ZnO, 2.5 eV. Three changes of channel on silica were 0.95 eV off, against 0.57. Six conduction edges by internal photoemission were from 0.4 eV too low to 1.4 eV too high. These figures are from before hydrogen was tethered to the anions in the melt. The channel's gap, which the barrier for electrons subtracts, is unchecked, as are the density, the permittivity and the bonds.", "properties": {}}, "caveats": ["The barriers rest on the dipoles of the film's faces, which the potential and the assumed amount of hydrogen set, and the standard errors leave that out. The potential feels no long-range field, and nothing keeps a film unpolarised. So a stack's barriers are for the film's middle, between faces whose own can differ by 2 eV. An insulator that is grown on a sheet may meet it quite differently, and its screening of the sheet's gap isn't included.", "A stack has a gap if r²SCAN gives it over 0.3 eV at its one k-point. The others are averaged in, and the mean is unsound if they are the majority.", "By our own rule, a cell is partly crystallised if its cations' strongest Bragg peak is over half a perfect crystal's. Glassy ones have 0.15 to 0.4 of it, and some lie between.", "The hybrid's gaps of these glasses can miss those of real films by about 2 eV either way. Silica's is 9.9 eV against a measured 8.9 (Afanas'ev and Stesmans, 2000).", "The quick quench leaves defects in some films, such as molecules of water, or silicon with under four anions."], "this_stack": {"electron_barrier_ev": 1.032, "hole_barrier_ev": 2.632, "r2scan_gap_at_one_k_point_ev": 2.232}, "mean_of_all_stacks": {"electron_barrier_ev": 1.047, "hole_barrier_ev": 2.621, "percent_with_a_gap": 100.0}, "partly_crystallised": false, "strongest_bragg_peak_of_the_cations": 0.234, "closest_pair_across_without_hydrogen": {"atoms": "Se–O", "angstrom": 2.75}, "hydrogens_on_no_anion": 0, "oxygens_with_two_or_more_hydrogens": 0, "quench_ps": 14.4, "structure_from_learned_potential": {"lattice_angstrom": [[11.424, 0.0, 0.0], [-5.712, 9.894, 0.0], [0.0, 0.0, 24.5]], "sites_fractional": [["W", 0.1796, 0.6453, 0.0809], ["Se", 0.8458, 0.3119, 0.0132], ["Se", 0.8471, 0.3112, 0.1489], ["W", 0.3459, 0.9766, 0.0814], ["Se", 0.0124, 0.6448, 0.0146], ["Se", 0.0133, 0.6447, 0.1496], ["W", 0.1795, 0.1441, 0.08], ["Se", 0.8478, 0.8118, 0.0134], ["Se", 0.8457, 0.8115, 0.1493], ["W", 0.3466, 0.4785, 0.0796], ["Se", 0.0128, 0.1444, 0.0123], ["Se", 0.0143, 0.146, 0.1483], ["W", 0.5133, 0.8109, 0.0807], ["Se", 0.1794, 0.479, 0.0122], ["Se", 0.1799, 0.4784, 0.1472], ["W", 0.5141, 0.3109, 0.0802], ["Se", 0.1796, 0.9766, 0.0131], ["Se", 0.1805, 0.9796, 0.1491], ["W", 0.6801, 0.6451, 0.0807], ["Se", 0.3473, 0.311, 0.0119], ["Se", 0.3472, 0.3111, 0.1466], ["W", 0.8471, 0.9782, 0.0809], ["Se", 0.5144, 0.6453, 0.0123], ["Se", 0.5118, 0.6433, 0.1482], ["W", 0.6805, 0.1438, 0.0813], ["Se", 0.3465, 0.811, 0.0129], ["Se", 0.3469, 0.8108, 0.1491], ["W", 0.8461, 0.4784, 0.0815], ["Se", 0.5134, 0.1419, 0.0143], ["Se", 0.5134, 0.1448, 0.1488], ["W", 0.0133, 0.8117, 0.0818], ["Se", 0.6806, 0.4787, 0.0128], ["Se", 0.6782, 0.4775, 0.1488], ["W", 0.0131, 0.3115, 0.0802], ["Se", 0.6806, 0.9778, 0.0129], ["Se", 0.6799, 0.977, 0.149], ["O", 0.0912, 0.0569, 0.4257], ["O", 0.6691, 0.3675, 0.8147], ["Ga", 0.1447, 0.7829, 0.8668], ["Ga", 0.0036, 0.7781, 0.7499], ["O", 0.7835, 0.0989, 0.7605], ["Ga", 0.9181, 0.2424, 0.3843], ["O", 0.4433, 0.6556, 0.642], ["Sc", 0.8285, 0.9346, 0.7346], ["O", 0.1932, 0.6258, 0.4838], ["O", 0.1748, 0.5773, 0.5965], ["Sc", 0.0704, 0.9874, 0.6677], ["Ga", 0.2616, 0.545, 0.658], ["Sc", 0.0938, 0.6838, 0.6309], ["O", 0.4667, 0.5082, 0.8423], ["Ga", 0.1531, 0.9368, 0.403], ["Sc", 0.2828, 0.4428, 0.8092], ["O", 0.1557, 0.7752, 0.7883], ["O", 0.6829, 0.5029, 0.7092], ["O", 0.3932, 0.9143, 0.5916], ["O", 0.8849, 0.8068, 0.701], ["O", 0.7825, 0.8236, 0.3181], ["Sc", 0.6109, 0.6652, 0.3522], ["O", 0.0072, 0.3423, 0.3252], ["O", 0.8062, 0.0636, 0.3673], ["O", 0.5046, 0.76, 0.3402], ["Ga", 0.4669, 0.1639, 0.3324], ["O", 0.8707, 0.6538, 0.7965], ["Sc", 0.8865, 0.9457, 0.3897], ["O", 0.6101, 0.2827, 0.4942], ["O", 0.5664, 0.2812, 0.3898], ["O", 0.7307, 0.5915, 0.3903], ["O", 0.1722, 0.8804, 0.66], ["Sc", 0.5484, 0.5836, 0.6984], ["Ga", 0.4523, 0.1955, 0.4511], ["Ga", 0.2805, 0.3146, 0.7069], ["O", 0.5128, 0.232, 0.8993], ["O", 0.9918, 0.4409, 0.7729], ["O", 0.7121, 0.8118, 0.4182], ["Ga", 0.7568, 0.6781, 0.4594], ["O", 0.2999, 0.4354, 0.2445], ["O", 0.2463, 0.1591, 0.6655], ["O", 0.1234, 0.7966, 0.5545], ["O", 0.8673, 0.0565, 0.4783], ["Sc", 0.5325, 0.6163, 0.5759], ["O", 0.4844, 0.8416, 0.4432], ["Sc", 0.6582, 0.8853, 0.4886], ["O", 0.148, 0.1702, 0.5617], ["O", 0.1039, 0.2899, 0.4182], ["O", 0.6172, 0.7206, 0.7647], ["O", 0.936, 0.9041, 0.598], ["O", 0.4509, 0.1851, 0.6104], ["O", 0.4275, 0.081, 0.7144], ["O", 0.0882, 0.9677, 0.754], ["O", 0.0017, 0.8475, 0.3607], ["Sc", 0.4293, 0.3048, 0.8375], ["Ga", 0.8769, 0.6856, 0.8694], ["O", 0.7095, 0.2851, 0.7052], ["Ga", 0.791, 0.9324, 0.6088], ["O", 0.8855, 0.6207, 0.5956], ["Ga", 0.633, 0.2184, 0.8519], ["Sc", 0.7486, 0.4068, 0.4265], ["O", 0.2425, 0.2758, 0.855], ["O", 0.8942, 0.9987, 0.8201], ["Ga", 0.2381, 0.2207, 0.3983], ["Ga", 0.3958, 0.3699, 0.2804], ["Sc", 0.338, 0.2842, 0.593], ["Ga", 0.8945, 0.6645, 0.3503], ["O", 0.7466, 0.2931, 0.5741], ["O", 0.9607, 0.6278, 0.7005], ["Sc", 0.0334, 0.2243, 0.6119], ["O", 0.0344, 0.3178, 0.5321], ["O", 0.9466, 0.5588, 0.3903], ["Ga", 0.1734, 0.4142, 0.3542], ["O", 0.7895, 0.5403, 0.4879], ["Ga", 0.1456, 0.6095, 0.7644], ["Ga", 0.1748, 0.4957, 0.5322], ["O", 0.4453, 0.5505, 0.411], ["Sc", 0.6091, 0.0768, 0.7269], ["O", 0.3792, 0.0438, 0.4957], ["O", 0.3466, 0.5074, 0.7299], ["O", 0.6968, 0.8927, 0.6743], ["Ga", 0.346, 0.0142, 0.6446], ["O", 0.2925, 0.6327, 0.809], ["O", 0.6154, 0.0688, 0.6428], ["Sc", 0.2809, 0.8413, 0.51], ["O", 0.0559, 0.8929, 0.8726], ["O", 0.3045, 0.0968, 0.824], ["Sc", 0.8125, 0.4653, 0.7569], ["O", 0.8418, 0.6023, 0.281], ["O", 0.3366, 0.4957, 0.5329], ["Sc", 0.6967, 0.4381, 0.5513], ["O", 0.842, 0.2963, 0.4373], ["Sc", 0.0649, 0.1669, 0.49], ["O", 0.6371, 0.0456, 0.5087], ["Sc", 0.8221, 0.201, 0.5125], ["O", 0.7369, 0.6982, 0.8917], ["Ga", 0.4676, 0.7537, 0.7797], ["O", 0.1958, 0.8179, 0.4309], ["Sc", 0.5239, 0.2962, 0.6952], ["Ga", 0.9584, 0.7862, 0.5508], ["Sc", 0.5382, 0.1121, 0.553], ["O", 0.3103, 0.0985, 0.382], ["Ga", 0.7774, 0.2341, 0.6387], ["O", 0.9987, 0.6385, 0.8938], ["Ga", 0.4431, 0.4756, 0.4795], ["O", 0.5632, 0.5288, 0.2886], ["O", 0.5182, 0.0402, 0.3314], ["O", 0.5548, 0.0632, 0.8103], ["O", 0.7597, 0.1804, 0.8844], ["O", 0.9152, 0.8192, 0.4837], ["Ga", 0.8145, 0.6421, 0.6622], ["O", 0.2785, 0.3338, 0.3406], ["O", 0.3511, 0.288, 0.4596], ["O", 0.3274, 0.8869, 0.8741], ["O", 0.6064, 0.6549, 0.4983], ["O", 0.6719, 0.6474, 0.6284], ["Ga", 0.3992, 0.684, 0.4036], ["O", 0.5724, 0.8248, 0.8463], ["Sc", 0.3468, 0.9784, 0.7866], ["Ga", 0.1136, 0.6311, 0.4192], ["O", 0.9662, 0.089, 0.6845], ["Sc", 0.1174, 0.0918, 0.8175], ["O", 0.4174, 0.3203, 0.7559], ["O", 0.6246, 0.8344, 0.57], ["O", 0.138, 0.2678, 0.7617], ["O", 0.9529, 0.3185, 0.662], ["O", 0.5129, 0.4263, 0.5475], ["O", 0.468, 0.8687, 0.7284], ["Sc", 0.7365, 0.0162, 0.8376], ["O", 0.4298, 0.2338, 0.2738], ["Ga", 0.6137, 0.6785, 0.8417], ["O", 0.4524, 0.4059, 0.6554], ["Sc", 0.9666, 0.2615, 0.7363], ["O", 0.2014, 0.6451, 0.6944], ["O", 0.8401, 0.1087, 0.5883], ["O", 0.2254, 0.5895, 0.3759], ["Sc", 0.5174, 0.8598, 0.6386], ["Sc", 0.5954, 0.9502, 0.3664], ["O", 0.2119, 0.3674, 0.6432], ["H", 0.6421, 0.5202, 0.28], ["H", 0.8815, 0.5495, 0.269], ["H", 0.8215, 0.8275, 0.283], ["H", 0.2065, 0.3653, 0.2421], ["H", 0.0588, 0.9162, 0.9108], ["H", 0.3727, 0.8352, 0.8794], ["H", 0.4461, 0.1455, 0.9139], ["H", 0.8096, 0.2339, 0.9158]]}, "structure_after_r2scan": {"lattice_angstrom": [[11.424, 0.0, 0.0], [-5.712, 9.894, 0.0], [0.0, 0.0, 24.5]], "sites_fractional": [["W", 0.2023, 0.6121, 0.0756], ["Se", 0.8677, 0.2794, 0.0077], ["Se", 0.8693, 0.2779, 0.1433], ["W", 0.3692, 0.9448, 0.076], ["Se", 0.0363, 0.6115, 0.009], ["Se", 0.0358, 0.6114, 0.1448], ["W", 0.2021, 0.112, 0.0753], ["Se", 0.8704, 0.7779, 0.0081], ["Se", 0.868, 0.7784, 0.144], ["W", 0.3683, 0.4457, 0.0748], ["Se", 0.0356, 0.1107, 0.0065], ["Se", 0.0358, 0.1129, 0.1432], ["W", 0.536, 0.7781, 0.0752], ["Se", 0.2023, 0.4465, 0.0062], ["Se", 0.2, 0.4444, 0.1417], ["W", 0.5355, 0.2781, 0.0753], ["Se", 0.2018, 0.944, 0.0078], ["Se", 0.203, 0.9463, 0.1442], ["W", 0.7015, 0.6116, 0.0755], ["Se", 0.3686, 0.2787, 0.0073], ["Se", 0.3691, 0.2794, 0.143], ["W", 0.8691, 0.9452, 0.0752], ["Se", 0.5358, 0.6118, 0.0067], ["Se", 0.5342, 0.6109, 0.1436], ["W", 0.7016, 0.1106, 0.0756], ["Se", 0.369, 0.7785, 0.0073], ["Se", 0.3698, 0.7782, 0.1439], ["W", 0.8685, 0.4459, 0.0761], ["Se", 0.5353, 0.1102, 0.008], ["Se", 0.5358, 0.112, 0.1441], ["W", 0.0359, 0.778, 0.0766], ["Se", 0.7025, 0.4454, 0.0072], ["Se", 0.7009, 0.4449, 0.144], ["W", 0.0353, 0.2782, 0.0742], ["Se", 0.7027, 0.945, 0.0067], ["Se", 0.7022, 0.9444, 0.1436], ["O", 0.0907, 0.0646, 0.427], ["O", 0.6468, 0.369, 0.8149], ["Ga", 0.1327, 0.7865, 0.8718], ["Ga", 0.9939, 0.7837, 0.7552], ["O", 0.7641, 0.1001, 0.7623], ["Ga", 0.9167, 0.2488, 0.3863], ["O", 0.4364, 0.6648, 0.6414], ["Sc", 0.8093, 0.9395, 0.7349], ["O", 0.1958, 0.6332, 0.4854], ["O", 0.1693, 0.5877, 0.5973], ["Sc", 0.0674, 0.9952, 0.6729], ["Ga", 0.2553, 0.5568, 0.6593], ["Sc", 0.0853, 0.6905, 0.6325], ["O", 0.4628, 0.5235, 0.843], ["Ga", 0.1541, 0.9457, 0.4043], ["Sc", 0.2776, 0.4549, 0.8099], ["O", 0.1398, 0.7726, 0.7934], ["O", 0.6738, 0.5147, 0.7117], ["O", 0.3882, 0.9225, 0.5913], ["O", 0.8825, 0.8206, 0.7076], ["O", 0.781, 0.8299, 0.3193], ["Sc", 0.6097, 0.6683, 0.3523], ["O", 0.0078, 0.3523, 0.3282], ["O", 0.8096, 0.0717, 0.3662], ["O", 0.5029, 0.7615, 0.3393], ["Ga", 0.4675, 0.1659, 0.3341], ["O", 0.8576, 0.662, 0.8014], ["Sc", 0.8858, 0.9523, 0.3908], ["O", 0.6086, 0.2909, 0.4958], ["O", 0.5687, 0.2857, 0.3907], ["O", 0.7308, 0.5992, 0.3925], ["O", 0.1667, 0.8893, 0.6584], ["Sc", 0.5402, 0.5954, 0.6995], ["Ga", 0.4523, 0.2023, 0.4515], ["Ga", 0.271, 0.3281, 0.7069], ["O", 0.501, 0.2372, 0.9021], ["O", 0.9776, 0.4452, 0.7744], ["O", 0.7091, 0.8183, 0.4181], ["Ga", 0.753, 0.6844, 0.4611], ["O", 0.3149, 0.4352, 0.239], ["O", 0.2358, 0.1725, 0.6665], ["O", 0.1157, 0.7978, 0.5547], ["O", 0.8628, 0.0652, 0.4755], ["Sc", 0.5273, 0.6224, 0.5771], ["O", 0.4865, 0.8499, 0.4418], ["Sc", 0.6566, 0.8947, 0.4883], ["O", 0.1435, 0.1767, 0.5626], ["O", 0.1058, 0.2992, 0.4208], ["O", 0.6096, 0.7355, 0.7646], ["O", 0.9346, 0.9074, 0.6032], ["O", 0.4426, 0.1934, 0.6109], ["O", 0.412, 0.0898, 0.7144], ["O", 0.111, 0.9747, 0.7576], ["O", 0.9996, 0.8524, 0.3641], ["Sc", 0.4277, 0.3229, 0.8403], ["Ga", 0.8703, 0.7116, 0.8732], ["O", 0.6953, 0.2948, 0.7079], ["Ga", 0.7852, 0.93, 0.6071], ["O", 0.8773, 0.6273, 0.599], ["Ga", 0.6115, 0.2175, 0.852], ["Sc", 0.7486, 0.4142, 0.4285], ["O", 0.2348, 0.2924, 0.8567], ["O", 0.8959, 0.0163, 0.818], ["Ga", 0.2376, 0.2291, 0.3994], ["Ga", 0.3981, 0.3701, 0.2818], ["Sc", 0.3326, 0.2942, 0.5927], ["Ga", 0.8951, 0.6699, 0.3529], ["O", 0.7435, 0.3002, 0.5761], ["O", 0.9512, 0.6375, 0.7038], ["Sc", 0.0249, 0.2251, 0.6146], ["O", 0.0298, 0.3246, 0.5343], ["O", 0.946, 0.5643, 0.3934], ["Ga", 0.1732, 0.4217, 0.3577], ["O", 0.7891, 0.5495, 0.4901], ["Ga", 0.1328, 0.6128, 0.7663], ["Ga", 0.1713, 0.5015, 0.5345], ["O", 0.4405, 0.555, 0.4112], ["Sc", 0.5889, 0.0822, 0.7299], ["O", 0.3761, 0.0511, 0.4965], ["O", 0.3402, 0.5206, 0.7298], ["O", 0.6911, 0.8994, 0.6718], ["Ga", 0.3404, 0.0214, 0.6437], ["O", 0.2851, 0.6424, 0.8093], ["O", 0.6088, 0.0794, 0.6441], ["Sc", 0.2773, 0.8476, 0.5117], ["O", 0.0492, 0.9053, 0.8723], ["O", 0.2994, 0.1187, 0.8289], ["Sc", 0.799, 0.4745, 0.7612], ["O", 0.8417, 0.6058, 0.284], ["O", 0.3305, 0.4947, 0.5352], ["Sc", 0.6946, 0.4461, 0.5533], ["O", 0.8396, 0.3018, 0.4392], ["Sc", 0.0591, 0.1718, 0.4916], ["O", 0.633, 0.0521, 0.5111], ["Sc", 0.8192, 0.2071, 0.5148], ["O", 0.7328, 0.7329, 0.8918], ["Ga", 0.4567, 0.7673, 0.7795], ["O", 0.1925, 0.8245, 0.4331], ["Sc", 0.5111, 0.3072, 0.6977], ["Ga", 0.9534, 0.7922, 0.5536], ["Sc", 0.5347, 0.1213, 0.5539], ["O", 0.3109, 0.1062, 0.3835], ["Ga", 0.7633, 0.2489, 0.6441], ["O", 0.9811, 0.6533, 0.9006], ["Ga", 0.4399, 0.4822, 0.4801], ["O", 0.5661, 0.5265, 0.2924], ["O", 0.5173, 0.0416, 0.333], ["O", 0.5266, 0.0669, 0.8092], ["O", 0.7486, 0.1902, 0.881], ["O", 0.9022, 0.8302, 0.4892], ["Ga", 0.8091, 0.6549, 0.6657], ["O", 0.2743, 0.3381, 0.34], ["O", 0.3532, 0.2968, 0.4599], ["O", 0.3126, 0.8994, 0.8771], ["O", 0.5994, 0.6576, 0.4984], ["O", 0.6693, 0.663, 0.6309], ["Ga", 0.3994, 0.6917, 0.4033], ["O", 0.5634, 0.8407, 0.8451], ["Sc", 0.3116, 0.9902, 0.7854], ["Ga", 0.1142, 0.6385, 0.4212], ["O", 0.9601, 0.0952, 0.6903], ["Sc", 0.1159, 0.1125, 0.8177], ["O", 0.4048, 0.3329, 0.7578], ["O", 0.6179, 0.8376, 0.5689], ["O", 0.1317, 0.2807, 0.7628], ["O", 0.9375, 0.3151, 0.6642], ["O", 0.5122, 0.4344, 0.5497], ["O", 0.4625, 0.8751, 0.724], ["Sc", 0.7351, 0.0252, 0.84], ["O", 0.4287, 0.2323, 0.2753], ["Ga", 0.6049, 0.6949, 0.8418], ["O", 0.4453, 0.418, 0.6558], ["Sc", 0.9535, 0.262, 0.7391], ["O", 0.1891, 0.6511, 0.6963], ["O", 0.8413, 0.1052, 0.5852], ["O", 0.2248, 0.5986, 0.3767], ["Sc", 0.5147, 0.8704, 0.6379], ["Sc", 0.6001, 0.9529, 0.3643], ["O", 0.201, 0.3784, 0.6442], ["H", 0.646, 0.5199, 0.2833], ["H", 0.8841, 0.5567, 0.2708], ["H", 0.8216, 0.834, 0.2844], ["H", 0.2183, 0.378, 0.2426], ["H", 0.0557, 0.9357, 0.9098], ["H", 0.3666, 0.8557, 0.8795], ["H", 0.4263, 0.1494, 0.912], ["H", 0.7984, 0.2425, 0.9127]]}, "definitions": "The barrier for holes is the channel's valence edge less the insulator's, and that for electrons is the insulator's conduction edge less the channel's. By our own rule, the glass's valence edge passes over one filled level for every 20 anions, which in oxides usually puts it 0.2 to 0.7 eV under the highest, and with nitrogen can put it further. Its conduction edge passes over up to as many empty levels that are spread over fewer than ten atoms.", "run_times": ["r²SCAN and HSE06 on the channel in our DFT code, 2 runs (3 to 12 atoms): 24 to 45 s each on 16 vCPUs (AMD EPYC, Intel Xeon).", "melt, quench and vibrations of the glass with PET-MAD, 6 runs (115 atoms): 1,742 to 2,979 s each on 4 vCPUs (AMD EPYC, Intel Xeon).", "r²SCAN relaxation of the glass in our DFT code, 6 runs (115 atoms): 110 to 466 s each on 16 vCPUs (AMD EPYC, Intel Xeon).", "levels of the glass in our DFT code, once with HSE06 and twice with dielectric-dependent PBE0, 6 runs (115 atoms): 327 to 579 s each on 16 vCPUs (AMD EPYC).", "melt and quench of the film with PET-MAD, 16 runs (147 atoms): 1,223 to 2,974 s each on 4 vCPUs (AMD EPYC, Intel Xeon).", "relaxation of the sheet on the film with PET-MAD and D3, 16 runs (183 atoms): 375 to 988 s each on 4 vCPUs (AMD EPYC, Intel Xeon).", "r²SCAN+rVV10 relaxation of the stack in our DFT code, 16 runs (183 atoms): 73 to 356 s each on 16 vCPUs (AMD EPYC, Intel Xeon)."]}